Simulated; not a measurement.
{"formula": "C14H8F12FeP2", "space_group": "C2/c", "property": "electric field gradients and quadrupole couplings", "method": {"name": "r²SCAN+rVV10", "program": "dft", "known_error": "In our tests on 74 crystals, 83 quadrupole couplings of various elements lay typically 10% from the measured ones, and within 25% four times in five, though small ones can be far off."}, "notes": ["The gradients are for atoms at rest. Vzz is the tensor's principal value of largest size. A coupling is the size of eQVzz/h, for the isotope's tabulated quadrupole moment Q (Stone, IAEA, INDC(NDS)-0833, 2021). A site's number counts its element's sites in the structure's order.", "Our tests had no ²H. Where water or a CH₃, NH₃ or NH₄ group turns, a measured coupling is an average, and can be far smaller.", "The remaining notes are on the crystal's structure and ground state.", "In a crystal of molecules, the gap in r²SCAN+rVV10 was typically 35 to 45% narrower than by G₀W₀ in our tests."], "caution": "The crystal's structure or ground state is in some doubt; see the notes after the results.", "values": {"sites": {"Fe": {"Vzz_1e21_V_per_m2": 11.1, "asymmetry": 0.29}, "C1": {"Vzz_1e21_V_per_m2": -4.01, "asymmetry": 0.02}, "C2": {"Vzz_1e21_V_per_m2": 0.98, "asymmetry": 0.77}, "C3": {"Vzz_1e21_V_per_m2": 1.99, "asymmetry": 0.68}, "C4": {"Vzz_1e21_V_per_m2": 1.87, "asymmetry": 0.58}, "C5": {"Vzz_1e21_V_per_m2": 2.35, "asymmetry": 0.28}, "C6": {"Vzz_1e21_V_per_m2": 2.43, "asymmetry": 0.3}, "C7": {"Vzz_1e21_V_per_m2": -4.13, "asymmetry": 0.03}, "P": {"Vzz_1e21_V_per_m2": -14.1, "asymmetry": 0.27}, "H1": {"Vzz_1e21_V_per_m2": 2.98, "asymmetry": 0.06, "Vzz_axis": "towards a neighbouring C", "isotope": "2H", "quadrupole_coupling_size_MHz": 0.206, "highest_NQR_line_MHz": 0.157}, "H2": {"Vzz_1e21_V_per_m2": 2.93, "asymmetry": 0.07, "Vzz_axis": "along b (towards a neighbouring C)", "isotope": "2H", "quadrupole_coupling_size_MHz": 0.203, "highest_NQR_line_MHz": 0.155}, "H3": {"Vzz_1e21_V_per_m2": 2.97, "asymmetry": 0.05, "Vzz_axis": "towards a neighbouring C", "isotope": "2H", "quadrupole_coupling_size_MHz": 0.205, "highest_NQR_line_MHz": 0.156}, "H4": {"Vzz_1e21_V_per_m2": 2.94, "asymmetry": 0.05, "Vzz_axis": "towards a neighbouring C", "isotope": "2H", "quadrupole_coupling_size_MHz": 0.203, "highest_NQR_line_MHz": 0.155}, "F1": {"Vzz_1e21_V_per_m2": 27.1, "asymmetry": 0.05}, "F2": {"Vzz_1e21_V_per_m2": 27.0, "asymmetry": 0.02}, "F3": {"Vzz_1e21_V_per_m2": 27.0, "asymmetry": 0.03}, "F4": {"Vzz_1e21_V_per_m2": 27.1, "asymmetry": 0.02}, "F5": {"Vzz_1e21_V_per_m2": 27.1, "asymmetry": 0.02}, "F6": {"Vzz_1e21_V_per_m2": 27.3, "asymmetry": 0.02}}}, "structure": {"cell": {"a": 17.352, "b": 9.496, "c": 12.21, "beta": 126.89}, "sites": [["Fe", "4e", 0, 0.2347, 0.25], ["C", "8f", 0.0431, 0.2522, 0.9573], ["C", "8f", 0.1089, 0.1989, 0.2369], ["C", "8f", 0.1109, 0.3428, 0.2758], ["C", "8f", 0.1181, 0.1099, 0.3401], ["C", "8f", 0.1219, 0.3413, 0.4008], ["C", "8f", 0.1268, 0.1988, 0.4406], ["C", "8f", 0.2338, 0.1777, 0.1669], ["P", "8f", 0.1085, 0.1207, 0.1031], ["H", "8f", 0.1039, 0.4351, 0.2193], ["H", "8f", 0.119, -0.0038, 0.3399], ["H", "8f", 0.1238, 0.433, 0.4544], ["H", "8f", 0.1332, 0.1638, 0.5298], ["F", "8f", 0.0491, 0.2115, 0.634], ["F", "8f", 0.0408, 0.3862, -0.0093], ["F", "8f", 0.0834, 0.2538, 0.8914], ["F", "8f", 0.2034, 0.379, 0.7075], ["F", "8f", 0.2505, 0.1822, 0.8209], ["F", "8f", 0.243, 0.3718, 0.9129]], "relaxed_in": "r²SCAN+rVV10", "starting_structure": "a measured one from the Crystallography Open Database"}, "ground_state": {"method": "r²SCAN+rVV10", "program": "dft", "energy_above_hull_meV_per_atom": 457, "magnetic_order": "none"}, "notes_on_the_results": {"notes": ["The remaining notes are on the crystal's structure and ground state.", "The crystal's relaxation moved far from the starting structure.", "Its volume ends 8% smaller than in the measured structure from which it began. The calculation leaves out thermal and zero-point expansion."]}, "run_times": {"this_property": ["r²SCAN+rVV10 single point with electric field gradients (74 atoms, 48 k-points): 39 s on 16 vCPUs (Intel Xeon)."]}}